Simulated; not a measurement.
{"formula": "TlNbF6", "space_group": "R-3", "property": "band gap", "method": {"name": "HSE06, without phonons or spin–orbit coupling, but for the values that name the coupling", "program": "dft", "known_error": "We have no test on such crystals, and in our tests on other compounds of early transition metals HSE06 was usually wider than the measured gap, mostly an edge of absorption, by 0.4 to 1.0 eV."}, "notes": ["The change that spin–orbit coupling makes to the gap is from HSE06 made self-consistent with it.", "In our tests on five halides of Tl or Pb, HSE06's gap with the coupling was 0.4 to 1.0 eV narrower than the measured one.", "Coordinates of k are in the reciprocal axes of the conventional cell."], "caution": "The crystal's structure or ground state is in some doubt; see the notes after the results.", "values": {"band_gap_eV": 5.32, "gap_type": "direct", "valence_top_at": "zone-boundary point k = (0.5, 0, 0.5)", "conduction_bottom_at": "zone-boundary point k = (0.5, 0, 0.5)", "least_direct_gap_eV": 5.32, "band_gap_with_spin_orbit_eV": 5.28, "least_direct_gap_with_spin_orbit_eV": 5.28}, "structure": {"cell": {"a": 5.557, "c": 17.285}, "sites": [["Tl", "3a", 0, 0, 0], ["Nb", "3b", 0, 0, 0.5], ["F", "18f", -0.039, 0.2572, 0.5643]], "relaxed_in": "r²SCAN", "starting_structure": "a calculated one, made by putting other elements into a structure from the Materials Project or the Crystallography Open Database and relaxing it with the learned potential PET-OMat"}, "ground_state": {"method": "r²SCAN", "program": "dft", "energy_above_hull_meV_per_atom": 27, "band_gap_eV": 4.54, "band_gap_with_spin_orbit_eV": 4.48, "magnetic_order": "none"}, "notes_on_the_results": {"notes": ["The remaining notes are on the crystal's structure and ground state.", "The crystal's relaxation moved far from the starting structure.", "The crystal lies 27 meV per atom above another structure of this formula, one from our own calculations in space group R-3 too but with its atoms arranged differently."]}, "run_times": {"this_property": ["HSE06 single point with band energies, 2 runs (8 atoms): 8 s (50 k-points, bands at 4 k-points) and 8 s (25 k-points, bands at 1 k-point) on 16 vCPUs.", "HSE06+SOC single point with band energies (8 atoms, 25 k-points, bands at 1 k-point): 31 s on 16 vCPUs (Intel Xeon).", "Together these used 13 vCPU-minutes."]}}